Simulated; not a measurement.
{"formula": "ZnO", "space_group": "P6_3mc", "property": "the elastic constants, and the bulk, shear and Young's moduli", "method": {"name": "small strains, starting from the crystal as relaxed in revPBE", "program": "our DFT code", "run_in": "revPBE", "as_run": ["Our DFT code strained the relaxed crystal, in revPBE."], "in_general": "The cell is strained slightly along each independent direction, its atoms are relaxed, and the elastic constants are read from the stresses, in the ground state's own method and magnetic order. The moduli are Hill's means for a dense polycrystal at 0 K. They say how a perfect crystal gives at first, and nothing of when it yields or breaks. Our DFT code, VASP or ABINIT gives the forces and stresses, and our own scripts fit the constants to them. Outside our DFT code they also relax the atoms, and they correct VASP's stress for its cutoff."}, "notes": ["Our DFT code strained the relaxed crystal, in revPBE."], "structure": {"cell": {"a": 3.307, "c": 5.336}, "sites": [["Zn", "2b", "1/3", "2/3", 0], ["O", "2b", "1/3", "2/3", 0.3793]], "relaxed_in": "revPBE", "starting_structure": "a measured one from the Crystallography Open Database"}, "values": {"bulk_modulus_in_GPa": 120, "shear_modulus_in_GPa": 42, "Young's_modulus_in_GPa": 112}, "notes_on_the_results": {"notes": ["Elastic constants in GPa (atoms relaxed under strains of about 1%, x along a and y in the plane of a and b): C₁₁ = 180, C₁₂ = 97.3, C₁₃ = 83.7, C₃₃ = 189, C₄₄ = 37.1.", "A polycrystal, by Hill's mean: bulk modulus 120 GPa, shear modulus 41.6 GPa, Young's modulus 112 GPa, Poisson's ratio 0.34."]}, "run_times": {"this_calculation": ["Our DFT code, revPBE relaxation in a fixed cell for the elastic constants, 4 runs (4 atoms, 1,176 k-points): from 13 s to 36 s (both of those: 3 steps) on 4 vCPUs (Intel Xeon), summing to 1.7 min."]}}